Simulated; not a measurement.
{"formula": "Ba2MgBiAs", "space_group": "Cmc2_1", "property": "lattice thermal conductivity", "of": {"temperature_K": 600}, "method": {"name": "the phonons' Boltzmann equation with three-phonon, four-phonon and isotope scattering, and wave-like tunnelling between branches, on forces from r²SCAN+rVV10", "program": "The DFT code, phono3py 4.13 and FourPhonon 1.3, with our own scripts for the force constants", "known_error": "In our test of r²SCAN near 300 K on 44 crystals that are bonded in three dimensions, it lay typically 13% above single crystals' measured values and 50% above polycrystals', and one in ten was off by a factor of 2."}, "notes": ["The crystal is taken as perfectly ordered, and any mixing of its elements on one kind of site, as in a solid solution, would usually lower the conductivity, and greatly if their masses differ widely.", "The conductivity is a mean over directions, for the perfect lattice as it is at 0 K, whether or not that survives to this temperature.", "The force constants were fitted to the forces in 142 randomly displaced supercells, with Born charges found by perturbation theory with r²SCAN.", "The strongest bonds set the cubic forces' share, which says little of a loosely held atom.", "The carriers' medians are weighted by the heat that each mode carries, and that of the free path needn't be the product of the other two. These medians follow whichever modes still carry the heat, so more scattering can raise them.", "The carriers' speed along a direction is only its part that way, and the figures that name no direction are of the mean.", "Branches are counted from the lowest at each wavevector.", "The phonons' mesh has 810 wavevectors, and a listed mode's share of the heat is that of all its equivalent wavevectors together. The modes nearest Γ also stand for the longer waves that the mesh misses, so their shares, and those of the lowest frequencies, depend on the mesh.", "Tunnelling between branches is in the conductivity, and is left out of the shares of the heat and of the medians.", "An element's sites are numbered in the order in which the structure lists them.", "Wavevectors q are in the reciprocal axes of the conventional cell. After ≡ comes the shortest equivalent one.", "The vibrations are calculated without spin–orbit coupling, which can shift them with such heavy atoms.", "The remaining notes are on the crystal's structure and ground state.", "The ground state's two gaps alone don't show whether spin–orbit coupling has inverted the bands.", "Without spin–orbit coupling, the gap in r²SCAN+rVV10 of a compound of Pb, Bi or Po can be far wider than the real one, as it is in PbTe and Bi₂Te₃.", "With spin–orbit coupling a gap in r²SCAN+rVV10 is usually too narrow, unless the bands are inverted, so it needn't be nearer the real one than the gap without."], "values": {"conductivity_W_per_m_K": 0.98, "conductivity_by_axis_W_per_m_K": {"a": 1.4, "b": 0.63, "c": 0.95}, "isotopically_pure_conductivity_W_per_m_K": 0.98, "conductivity_in_100_nm_grains_W_per_m_K": 0.78, "conductivity_by_axis_within_one_100_nm_grain_W_per_m_K": {"a": 1.1, "b": 0.47, "c": 0.75}, "frequency_below_which_heat_is_carried_in_100_nm_grains_cm-1": {"50%": 39, "90%": 90}, "percent_of_heat_by_the_lowest_three_branches_in_100_nm_grains": 62, "lattice_thermal_diffusivity_mm2_per_s": 0.86, "isochoric_heat_capacity_MJ_per_m3_K": 1.14, "heat_carriers": {"median_free_path_nm": 14, "median_speed_km_per_s": 1.5, "median_lifetime_ps": 8.0, "percent_of_heat_capacity_that_carries_half_the_heat": 1.5}, "heat_carriers_along_the_best_direction": {"median_speed_km_per_s": 1.3, "median_lifetime_ps": 7.5, "percent_of_heat_capacity_that_carries_half_the_heat": 1.3}, "heat_carriers_along_the_worst_direction": {"median_speed_km_per_s": 1.2, "median_lifetime_ps": 13, "percent_of_heat_capacity_that_carries_half_the_heat": 0.27}, "frequency_below_which_heat_is_carried_cm-1": {"50%": 32, "90%": 79}, "percent_of_heat_by_frequency_cm-1": {"0 to 20": 26, "20 to 40": 35, "40 to 60": 19, "60 to 80": 10, "80 to 100": 4, "100 to 120": 3, "over 120": 3}, "percent_of_heat_by_branch": {"1": 25, "2": 20, "3": 24, "4": 8, "5": 3, "6": 2, "7 to 30": 18}, "modes_that_carry_the_most_heat": [{"branch": 3, "at": "q = (1/15, 0, 0)", "equivalent_wavevectors": 2, "frequency_cm-1": 16, "speed_km_per_s": 3.4, "lifetime_ps": 54, "percent_of_heat": 3.3}, {"branch": 3, "at": "q = (0, 0, 1/9)", "equivalent_wavevectors": 2, "frequency_cm-1": 14, "speed_km_per_s": 3.2, "lifetime_ps": 68, "percent_of_heat": 3.2}, {"branch": 3, "at": "q = (0, 1/3, 0)", "equivalent_wavevectors": 2, "frequency_cm-1": 19, "speed_km_per_s": 3.0, "lifetime_ps": 39, "percent_of_heat": 2.6}, {"branch": 3, "at": "q = (1/15, 0, 1/9)", "equivalent_wavevectors": 4, "frequency_cm-1": 23, "speed_km_per_s": 3.5, "lifetime_ps": 18, "percent_of_heat": 2.1}, {"branch": 1, "at": "q = (1/15, 0, 1/9)", "equivalent_wavevectors": 4, "frequency_cm-1": 12, "speed_km_per_s": 1.8, "lifetime_ps": 71, "percent_of_heat": 2.0}, {"branch": 3, "at": "q = (0, 1/3, 1/9)", "equivalent_wavevectors": 4, "frequency_cm-1": 23, "speed_km_per_s": 2.7, "lifetime_ps": 24, "percent_of_heat": 1.9}, {"branch": 1, "at": "q = (1/15, 1/3, 0)", "equivalent_wavevectors": 4, "frequency_cm-1": 14, "speed_km_per_s": 1.8, "lifetime_ps": 43, "percent_of_heat": 1.6}, {"branch": 2, "at": "q = (1/15, 1/3, 1/9)", "equivalent_wavevectors": 8, "frequency_cm-1": 17, "speed_km_per_s": 1.8, "lifetime_ps": 25, "percent_of_heat": 1.6}], "heat_capacity_weighted_anharmonic_linewidth_percent_of_frequency": 3.4, "cubic_forces_at_classical_thermal_displacements_percent_of_harmonic": 26, "four_phonon_percent_of_heat_carrying_phonons_scattering": 11, "tunnelling_percent_of_conductivity": 9}, "structure": {"cell": {"a": 4.736, "b": 17.723, "c": 8.577}, "sites": [["Ba", "4a", 0, 0.041, 0], ["Ba", "4a", 0, 0.2171, 0.3622], ["Mg", "4a", 0, 0.404, 0.153], ["Bi", "4a", 0, 0.4322, 0.7996], ["As", "4a", 0, 0.1644, 0.726]], "relaxed_in": "r²SCAN+rVV10", "starting_structure": "a calculated one from the Open Quantum Materials Database"}, "ground_state": {"method": "r²SCAN+rVV10", "program": "dft", "energy_above_hull_meV_per_atom": 23, "magnetic_order": "none"}, "notes_on_the_results": {"notes": ["The conductivity would be 13% higher without four-phonon scattering, and 1% lower in the relaxation-time approximation.", "Our own correction for the longest sound waves, which phono3py's mesh samples poorly, gives 10% of the conductivity.", "The grains' walls are taken to scatter every phonon. The conductivity in grains includes 0.09 W/(m K) of tunnelling, which was calculated again with the walls' scattering added to the modes' widths. The values by axis within one grain include tunnelling.", "Tunnelling isn't calculated again for the mean values without four-phonon scattering and with one isotope of each element, but is held at 0.09 W/(m K).", "By the fitted force constants, the lowest optical mode at Γ is 36 cm⁻¹, with 48% of its kinetic energy on Bi and 45% on Ba (28% on Ba2 and 17% on Ba1); and the lowest mode of the waves that double the cell, at the zone-boundary point q = (1, 0, 0) ≡ (0, 1, 0), is 23 cm⁻¹, moving the atoms mostly along c, with 54% of its kinetic energy on Bi and 37% on Ba (30% on Ba1). Under 40 cm⁻¹ the fit can be off by tens of cm⁻¹, and can hide a weak instability. A mode can be low because its atoms are heavy, so these shares needn't show which atom is held most loosely.", "A separate calculation of its harmonic spectrum, by frozen waves, found no imaginary mode at its own wavevectors."]}, "run_times": {"this_property": ["Drawing of randomly displaced supercells: 1 s on 4 vCPUs (AMD EPYC).", "r²SCAN+rVV10 single point, 146 runs: from 8 s (30 atoms, 8 k-points) to 30 s (50 atoms, 2×2×2 k-mesh) on 16 vCPUs, summing to 34 min.", "r²SCAN DFPT permittivity and Born charges with their ground state (10 atoms, 144 k-points, further k-points of its own for the field's response): 73 s on 16 vCPUs (AMD EPYC).", "phono3py and FourPhonon, phonon Boltzmann transport with three-phonon scattering and randomly sampled four-phonon processes, after a fit of force constants to given forces (10 atoms, 810 three-phonon q-points): 3.1 min on 16 vCPUs (AMD EPYC).", "Together these used 10 vCPU-hours."]}}